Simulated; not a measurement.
{"formula": "La2PtO2", "space_group": "I4/mmm", "property": "surface energy and band edges", "of": {"face": "(1 0 3)", "termination": "O, with La at 0.58 Å beneath it as cut"}, "method": {"name": "r²SCAN on a slab, with HSE06 for the band edges that are marked so", "program": "dft", "known_error": "In our tests on ten faces, ionisation energies were on average 0.4 eV off in HSE06 and 0.8 in r²SCAN, and up to 1.1 and 1.7 too low (MgO), and seven faces' affinities 0.3 and 0.4 eV off on average, and up to 0.9 and 1.2; the surface energy is untested."}, "notes": ["The band edges are the crystal's own, and leave out the face's states in the gap.", "The cut breaks 11.6 La–Pt (3.40 Å), 5.8 La–La (3.79 Å) and 5.8 La–O (2.35 Å) bonds per nm², besides 8.7 La–La (3.85 to 3.96 Å) contacts, for the two new faces together.", "The slab is bare and stoichiometric. A learned potential (PET-OMat) chose its cut and starting positions, from which r²SCAN relaxed it, with its middle held. A reconstruction may have been missed.", "The remaining notes are on the crystal's structure and ground state.", "In our tests on compounds of Rh, Ir, Pd, Pt or Au with oxygen or a halogen, the gap in r²SCAN was typically 30 to 50% narrower than HSE06's, which may itself be too wide.", "With spin–orbit coupling a gap in r²SCAN is usually too narrow, so it needn't be nearer the real one than the gap without."], "structure": {"cell": {"a": 3.958, "c": 12.81}, "sites": [["La", "4e", 0, 0, 0.3496], ["Pt", "2a", 0, 0, 0], ["O", "4d", 0, 0.5, 0.25]], "relaxed_in": "r²SCAN", "starting_structure": "a calculated one from the Alexandria database", "slab": {"atoms": 35, "thickness_A": 20.3, "surface_cell": {"a": 3.96, "b": 8.95, "gamma": 102.8}}}, "values": {"surface_energy_J_per_m2": 0.68, "ionisation_energy_eV": 3.76, "electron_affinity_eV": 2.39, "ionisation_energy_hse06_eV": 3.72, "electron_affinity_hse06_eV": 2.34, "gap_at_face_eV": 1.08, "filled_surface_states_above_valence_top_eV": 0.3, "tensile_surface_stress_averaged_over_directions_N_per_m": 1.4, "outer_atoms_move_out_from_slab_middle_A": {"O": 0.16}}, "ground_state": {"method": "r²SCAN", "program": "dft", "energy_above_hull_meV_per_atom": 94, "magnetic_order": "none"}, "notes_on_the_results": {"notes": ["The values leave out spin–orbit coupling, which takes the crystal's gap from 1.38 to 1.12 eV, and can move both band edges."]}, "run_times": {"this_property": ["The learned potential PET-OMat, first guess at the structure, which DFT may not use (5 atoms): 7 s on 4 vCPUs (AMD EPYC).", "The learned potential PET-OMat, screening and relaxations of candidate slabs, 3 runs (at most 128 atoms): from 33 s (1 face) to 4.6 min (12 faces) on 16 vCPUs (AMD EPYC), summing to 6.4 min.", "r²SCAN relaxation in a fixed cell, 7 runs (cell with vacuum): from 8 s (20 atoms, 15 k-points, 5 steps) to 47 s (40 atoms, 9 k-points, 16 steps) on 16 vCPUs, summing to 2.5 min.", "r²SCAN single point, 6 runs (cell with vacuum): from 8 s (30 atoms, 18 k-points) to 47 s (35 atoms, 18 k-points) on 16 vCPUs, summing to 2.8 min.", "r²SCAN single point, 8 runs: from 13 s (5 atoms, 162 k-points) to 50 s (20 atoms, 15 k-points, cell with vacuum) on 4 vCPUs (Intel Xeon), summing to 4.6 min.", "r²SCAN single point with band energies, 3 runs (cell with vacuum): from 45 s (30 atoms, 18 k-points, bands at 26 k-points) to 2.0 min (30 atoms, 64 k-points, bands at 32 k-points) on 16 vCPUs (Intel Xeon), summing to 3.9 min.", "r²SCAN single point with band energies, 2 runs (5 atoms, bands at 1 k-point): 7 s (64 k-points) and 13 s (147 k-points) on 4 vCPUs (Intel Xeon).", "HSE06 single point with band energies (5 atoms, 147 k-points, bands at 3 k-points): 17 s on 16 vCPUs (Intel Xeon).", "HSE06 single point, 3 runs (cell with vacuum): from 32 s (20 atoms, 15 k-points) to 69 s (20 atoms, 8 k-points) on 16 vCPUs, summing to 2.4 min.", "Together these used 5.2 vCPU-hours.", "These runs were for 4 cuts of its faces together."]}}